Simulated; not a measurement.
{"step": "Al–O + H₂ → Al–H + H–O", "site": "one of the stack's own Al–O bonds", "place": "1.8 Å into the amorphous Al₂O₃ from interface 1, the upper (001) face of Si under Al₂O₃", "stack": "Al₂O₃ on Si(001)", "series": ["the reactions of one bond (at Al202–O112, one of the stack's own Al–O bonds) in a stack of Al₂O₃ on Si(001), by the reagent", "the step X–Y + H₂ → X–H + H–Y (X and Y are the bond's own atoms), at the bonds of one interface in a stack of Al₂O₃ on Si(001), at interface 1, the upper (001) face of Si under Al₂O₃"], "model": "The clean cell has 255 atoms and is 10.9 × 10.9 Å in the plane. It repeats 17 Å of Si and 15 Å of amorphous Al₂O₃, with no vacuum. The cell is a periodic stack of 17 Å of Si(001), at its own r²SCAN lattice in the plane, and 15 Å of amorphous Al₂O₃, of about 3.2 g/cm³. The channel's two faces have 24 Si–O and 4 Si–H bonds, and 2 Si–Si between their own atoms. The film has just enough oxygen to close every shell. The learned potentials NEP89 and PET-MAD melted the film and cooled it over about 110 ps, with restraints that kept the faces' chosen bonds, the layers and a small dipole, and kept it from crystallising. It was chosen from several such quenches for a clean gap and a weak field in the channel, in r²SCAN. r²SCAN made and undid 12 defects in it, to let it settle, and relaxed its atoms and its period. A real interface has many local structures, and this is only one model. The disorder of so small a cell leaves a built-in field of about 0.7 V/nm in the film, in HSE06, which shifts its levels with depth.", "method": "Plane-wave PAW DFT in our DFT code, with waves that fade out about a cutoff of 510 eV and end at 561, the one k-point (¼, ¼, ¼) and 0.01 eV of Gaussian smearing. A model of springs sketched routes for this step, with its possible partners and the sides from which they meet. PET-MAD and another learned potential followed those, and proposed 2 routes. The meta-GGA r²SCAN took a single point at each one's top, and relaxed the ends of each, with all atoms free in a fixed lattice. It ran a climbing-image nudged elastic band of five inner images on 1 of them. The screened hybrid HSE06 then relaxed that route's ends and band again. The values in the double range-separated hybrid HISS are single points on HSE06's structures. The values in r²SCAN+rVV10 and the GGA RPBE are single points on r²SCAN's structures. The periodic images of each stage's fitted dipole are removed by this study's own model of layered dielectrics. Every functional's start, top and end were solved with a search for lower electronic states. This is one step at one site of one model, and another mechanism can be lower. The energies have no vibrations, tunnelling or temperature.", "known_errors": "Against 10 measured activation energies of H₂'s reaction with dangling bonds and of the H's loss, with zero-point terms, HSE06 was 0.35 eV off on average (16% of their size). That missed our marks, but beat predicting no change between like cases. The others' mean misses were: HISS 0.36 eV (17%), r²SCAN 0.39 eV (18%). At the Si and Ge of a channel, its barriers counted from H₂ in the gas were on average 0.33 eV too low (21%), and its energies to free an H atom 0.48 eV too high (18%). Some of the measured barriers count from H₂ dissolved in the oxide, which could move that first error by 0.1 eV (6%) either way. Those are all in Si, SiGe, SiC or SiO₂, and no other material's, passivant's or step's energy was checked. In 162 cases drawn at random, a wider search from another seed found a top over 0.1 eV lower in r²SCAN for 11, by up to 1.05 eV (65% of its barrier). In 124 cases, VASP's r²SCAN barrier on the same structures differed by 0.01 eV on average (0.9%).", "conventions": "The reaction energy is the end's less the start's. Each is this route's own local minimum, with the reactants or the products side by side, and their lowest form can lie well under it. Atoms keep their numbers in the clean stack, but for added ones and the site's own H, which follow those, and z runs across the layers. Each near atom is given in one periodic image, so a bond may cross the cell's edge. An IAO charge is an atom's charge in our DFT code's intrinsic atomic orbitals.", "bonds_in_HSE06": {"broken": ["O112–Al199", "O112–Al202", "Al132–O186", "H256–H257"], "formed": ["O112–H257", "Al199–H256", "Al202–H256"]}, "barrier_eV": {"HSE06": 1.38, "HISS": 1.37, "r²SCAN": 1.42, "r²SCAN+rVV10": 1.45, "RPBE": 1.47}, "reverse_barrier_eV": {"HSE06": 0.56, "HISS": 0.57, "r²SCAN": 0.46, "r²SCAN+rVV10": 0.46, "RPBE": 0.5}, "reaction_energy_eV": {"HSE06": 0.81, "HISS": 0.81, "r²SCAN": 0.95, "r²SCAN+rVV10": 0.99, "RPBE": 0.97}, "eV over the neutral site alone and H₂ in the gas": {"start": {"HSE06": 0.21, "HISS": 0.16, "r²SCAN": 0.13, "r²SCAN+rVV10": 0.02, "RPBE": 0.49}, "top": {"HSE06": 1.58, "HISS": 1.53, "r²SCAN": 1.54, "r²SCAN+rVV10": 1.46, "RPBE": 1.96}, "end": {"HSE06": 1.02, "HISS": 0.97, "r²SCAN": 1.08, "r²SCAN+rVV10": 1.01, "RPBE": 1.46}}, "agreement_of_the_functionals": {"spread_of_the_barrier": "0.10 eV, or 7% of HSE06's barrier", "all_give_the_reaction_energy_one_sign": true}, "paths": {"HSE06": {"distance_along_it_angstrom": [0.0, 1.06, 3.13, 4.8, 6.78, 8.6, 10.34], "uncorrected_energy_eV": [0.0, 0.0, 0.28, 1.27, 1.41, 1.12, 0.81], "lengths_angstrom": {"O112–Al199": [1.85, 1.85, 1.9, 2.52, 3.18, 3.28, 3.21], "O112–Al202": [2.01, 2.01, 1.97, 1.85, 1.79, 1.99, 2.74], "O112–H257": [2.85, 3.03, 2.44, 1.88, 1.41, 0.97, 0.99], "Al132–O186": [2.05, 2.04, 2.45, 2.59, 2.6, 2.57, 2.46], "Al199–H256": [3.87, 3.86, 2.85, 2.11, 1.75, 1.58, 1.6], "Al202–H256": [3.4, 3.62, 3.53, 3.13, 3.0, 2.2, 1.84], "H256–H257": [0.75, 0.75, 0.74, 0.75, 0.84, 2.02, 2.86]}}, "r²SCAN": {"distance_along_it_angstrom": [0.0, 1.09, 3.27, 4.85, 6.37, 7.95, 9.73], "uncorrected_energy_eV": [0.0, 0.02, 0.58, 1.38, 1.44, 1.29, 0.95], "lengths_angstrom": {"O112–Al199": [1.85, 1.86, 1.95, 2.78, 3.17, 3.28, 3.25], "O112–Al202": [2.02, 2.01, 1.95, 1.83, 1.8, 1.98, 2.72], "O112–H257": [2.83, 3.01, 2.14, 1.82, 1.4, 0.97, 1.0], "Al132–O186": [2.06, 2.2, 2.54, 2.64, 2.63, 2.61, 2.5], "Al199–H256": [3.82, 3.57, 2.59, 2.03, 1.75, 1.58, 1.61], "Al202–H256": [3.33, 3.49, 3.43, 3.03, 2.98, 2.38, 1.85], "H256–H257": [0.75, 0.74, 0.73, 0.76, 0.85, 1.86, 2.86]}}}, "hydrogen's_vibrations_in_r²SCAN": {"moving_atoms_with_all_others_held": ["H256", "H257"], "harmonic_modes_per_cm": {"start": [213, 316, 371, 442, 513, 4319], "top": [209, 454, 962, 1088, 1487, 2879], "end": [685, 911, 1094, 1164, 1846, 2853], "H₂ in the gas": [4437]}, "note": "The top's unstable mode needs atoms that are held here, so it isn't among these, and the top's zero-point term keeps a mode too many.", "zero_point_energy_to_add_eV": {"barrier": {"H": 0.056, "D": 0.04}, "top_over_H₂_in_the_gas": {"H": 0.16, "D": 0.12}, "reverse_barrier": {"H": -0.091, "D": -0.065}, "reaction_energy": {"H": 0.147, "D": 0.104}}}, "rates": {"about": "Estimates as (kT/h) exp(−barrier/kT), with any zero-point term above, and with no entropy or tunnelling. They are for atoms that already lie as at that end, so the supply of a reactant isn't in them. A barrier under 0.15 eV has none, nor has a path with no top between its ends, or an end that is held or that lies over a dip. The isotope ratio is from the harmonic partition functions of the modes above. An error of 0.1 eV is a factor of 18 at 125 °C, and of 6 at 400 °C.", "forward at 125 °C": {"log10_per_second": {"HSE06": -5.3, "HISS": -5.1, "r²SCAN": -5.8, "r²SCAN+rVV10": -6.1, "RPBE": -6.4}, "spread_in_decades": 1.3, "rate_over_that_with_D_for_every_moving_H": 0.9}, "forward at 400 °C": {"log10_per_second": {"HSE06": 2.4, "HISS": 2.5, "r²SCAN": 2.1, "r²SCAN+rVV10": 1.9, "RPBE": 1.7}, "spread_in_decades": 0.8, "rate_over_that_with_D_for_every_moving_H": 1.1}, "reverse at 125 °C": {"log10_per_second": {"HSE06": 7.0, "HISS": 6.9, "r²SCAN": 8.2, "r²SCAN+rVV10": 8.2, "RPBE": 7.7}, "spread_in_decades": 1.3, "rate_over_that_with_D_for_every_moving_H": 1.7}, "reverse at 400 °C": {"log10_per_second": {"HSE06": 9.6, "HISS": 9.6, "r²SCAN": 10.4, "r²SCAN+rVV10": 10.4, "RPBE": 10.1}, "spread_in_decades": 0.8, "rate_over_that_with_D_for_every_moving_H": 1.2}}, "electrons_in_HSE06": {"gap of Si, eV": 1.13, "start": {"iao_charges": {"H256": 0.04, "H257": -0.04, "O112": -0.85, "Al202": 1.31}}, "top": {"iao_charges": {"H256": -0.1, "H257": 0.2, "O112": -0.86, "Al202": 1.34}}, "end": {"iao_charges": {"H256": -0.25, "H257": 0.38, "O112": -0.84, "Al202": 1.28}}}, "ends_in_HSE06": {"start": [{"atom": "H256", "bonds_angstrom": {"H257": 0.747}}, {"atom": "H257", "bonds_angstrom": {"H256": 0.747}}, {"atom": "O112", "bonds_angstrom": {"Si101": 1.685, "Al199": 1.853, "Al202": 2.011}, "bond_angles_degrees": [95.0, 96.2, 168.8]}, {"atom": "Al202", "bonds_angstrom": {"O183": 1.735, "O245": 1.79, "O234": 1.854, "O107": 1.963, "O112": 2.011}}], "end": [{"atom": "H256", "bonds_angstrom": {"Al199": 1.602, "Al202": 1.843}, "bond_angles_degrees": [113.7]}, {"atom": "H257", "bonds_angstrom": {"O112": 0.994}}, {"atom": "O112", "bonds_angstrom": {"H257": 0.994, "Si101": 1.61}, "bond_angles_degrees": [121.4]}, {"atom": "Al202", "bonds_angstrom": {"O183": 1.74, "O234": 1.82, "O245": 1.828, "H256": 1.843, "O107": 1.989}}]}, "near_atoms_in_HSE06_angstrom": {"start": {"H257": [-0.01, 2.56, -1.28], "H256": [0.35, 2.94, -0.75], "O112": [0.55, -0.03, -0.21], "Al199": [-0.22, -0.18, 1.47], "Al202": [2.37, 0.49, 0.48], "Si101": [0.94, 0.04, -1.84], "O235": [-0.38, -1.87, 1.76], "O183": [1.92, 1.9, 1.38], "O230": [-1.76, 0.67, 1.56], "O111": [-1.07, -2.57, -1.13], "O234": [2.25, -1.12, 1.39], "O166": [0.57, 0.34, 2.98], "Al137": [-0.93, -3.02, 0.53], "O109": [-2.52, 1.96, -0.72], "O107": [2.32, 0.97, -1.43], "Si90": [-0.57, 1.07, -3.38], "Si98": [-2.52, 1.88, -2.38], "O225": [0.77, -3.67, 0.7], "O245": [4.12, 0.21, 0.68], "Si100": [-1.99, -3.15, -2.32], "Al249": [3.99, -1.65, 1.01], "O233": [0.73, 4.32, 0.92], "Al219": [-0.78, 4.03, 1.68], "Si95": [2.11, -1.59, -3.23], "Al161": [2.99, 3.37, 1.22], "O113": [3.62, 2.95, -0.46], "Si102": [3.29, 2.33, -1.89], "H114": [0.27, 5.06, -1.13], "Al169": [5.17, 1.2, 1.71], "O186": [-3.13, 2.72, 3.46], "Si103": [1.04, -5.34, -2.28], "Al132": [-4.23, 1.4, 4.58]}, "top, those over 0.1 Å from the start": {"H257": [0.0, 0.0, 0.0], "H256": [-0.68, 0.39, 0.31], "O112": [1.22, -0.34, -0.6], "Al199": [-0.7, -0.27, 1.93], "Al202": [2.3, 0.32, 0.67], "Si101": [1.31, 0.03, -2.2], "O235": [-0.47, -1.95, 1.83], "O183": [1.81, 1.84, 1.37], "O230": [-2.17, 0.64, 1.88], "O234": [2.25, -1.17, 1.69], "O166": [0.43, 0.3, 3.1], "O107": [2.37, 1.25, -2.07], "Si90": [-0.46, 1.08, -3.39], "Si98": [-2.4, 1.89, -2.3], "O245": [4.05, 0.13, 0.72], "Al249": [3.95, -1.76, 1.08], "O233": [0.54, 4.33, 0.91], "Al219": [-0.91, 4.04, 1.72], "Si95": [2.38, -1.61, -3.46], "Al161": [2.95, 3.27, 1.18], "Si102": [3.43, 2.49, -2.02], "H114": [0.44, 4.96, -1.21], "Al169": [5.09, 1.12, 1.75], "O186": [-3.33, 3.02, 3.3], "Si103": [1.16, -5.31, -2.34], "Al132": [-4.49, 1.26, 4.83]}, "end, those over 0.1 Å from the start": {"H257": [0.0, -1.75, -1.22], "H256": [0.37, 0.53, 0.46], "O112": [0.72, -1.08, -1.1], "Al199": [-0.35, -0.08, 1.75], "Al202": [2.21, 0.51, 0.56], "Si101": [1.19, -0.14, -2.32], "O235": [-0.45, -1.81, 1.8], "O183": [1.93, 1.94, 1.5], "O230": [-1.95, 0.66, 1.76], "O111": [-1.15, -2.71, -1.07], "O166": [0.54, 0.36, 3.19], "Al137": [-1.03, -3.02, 0.64], "O107": [2.19, 0.93, -1.39], "Si90": [-0.49, 1.06, -3.46], "Si98": [-2.42, 1.83, -2.33], "O225": [0.66, -3.69, 0.8], "O245": [4.01, 0.24, 0.72], "O233": [0.62, 4.34, 0.95], "Si95": [2.42, -1.63, -3.58], "H114": [0.38, 5.01, -1.13], "O186": [-3.25, 2.95, 3.34], "Al132": [-4.42, 1.31, 4.77]}}, "run_times": ["r²SCAN relaxation in our DFT code (255 atoms): 63 s on 16 vCPUs (AMD EPYC).", "r²SCAN single point with a search for lower states in our DFT code, 4 runs (255 to 257 atoms): 123 to 353 s each on 16 vCPUs (AMD EPYC, Intel Xeon Platinum 8488C).", "sketches of the reaction's routes from a model of springs: 6 s on 2 vCPUs (AMD EPYC).", "searches for saddles and their ends with a learned potential, and not DFT (257 atoms): 27 s on one shared H100.", "r²SCAN single point in our DFT code, 2 runs (257 atoms): 41 to 69 s each on 16 vCPUs (AMD EPYC, Intel Xeon 6975P-C).", "r²SCAN relaxation of a reaction's end in our DFT code, 4 runs (257 atoms): 228 to 290 s each on 16 vCPUs (AMD EPYC 9755, Intel Xeon, Intel Xeon Platinum 8488C).", "search of the reaction's routes with the learned potential PET-MAD (257 atoms): 959 s on 16 vCPUs (AMD EPYC).", "r²SCAN elastic band in our DFT code (257 atoms): 1,295 s on 16 vCPUs (AMD EPYC).", "HSE06 relaxation in our DFT code (255 atoms): 289 s on 16 vCPUs (AMD EPYC).", "HSE06 single point with a search for lower states in our DFT code (255 atoms): 433 s on 32 vCPUs (AMD EPYC).", "HSE06 relaxation of a reaction's end in our DFT code (257 atoms): 465 s on 16 vCPUs (Intel Xeon).", "HSE06 relaxation of a reaction's end in our DFT code (257 atoms): 14 s on one H100.", "HSE06 elastic band in our DFT code (257 atoms): 149 s on one H100.", "HSE06 single point with a search for lower states in our DFT code, 3 runs (257 atoms): 32 to 33 s each on one H100.", "HISS single point with a search for lower states in our DFT code, 3 runs (257 atoms): 47 to 48 s each on one H100.", "HISS single point with a search for lower states in our DFT code (255 atoms): 512 s on 32 vCPUs (AMD EPYC).", "RPBE single point with a search for lower states in our DFT code, 4 runs (255 to 257 atoms): 83 to 261 s each on 16 vCPUs (AMD EPYC, Intel Xeon).", "r²SCAN+rVV10 single point with a search for lower states in our DFT code, 4 runs (255 to 257 atoms): 174 to 310 s each on 16 vCPUs (Intel Xeon).", "r²SCAN displacements of hydrogen in our DFT code, 3 runs (257 atoms): 236 to 422 s each on 16 vCPUs (AMD EPYC, Intel Xeon, Intel Xeon 6975P-C)."]}